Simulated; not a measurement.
{"formula": "Nb14MoSn", "space_group": "P4/mmm", "property": "plasma frequency and Fermi velocity", "method": {"name": "r²SCAN", "program": "The DFT code and BoltzTraP2 26.3.1", "known_error": "In our tests on 28 metals, its plasma frequencies missed the measured ones by 13% in the median and were mostly too high, most of all in the magnets Fe and FeSn, at 1.7 and 2.6 times the measured."}, "notes": ["BoltzTraP2 interpolated the bands from 1200 irreducible k-points. The sums over the Fermi surface are at 300 K, without spin–orbit coupling. The plasma frequency is Drude's, unscreened. All electrons are taken to have one mean free path λ, which isn't calculated. Correlations that make electrons heavier are left out."], "structure": {"cell": {"a": 6.618, "c": 6.606}, "sites": [["Nb", "1a", 0, 0, 0], ["Nb", "1c", 0.5, 0.5, 0], ["Nb", "2e", 0, 0.5, 0.5], ["Nb", "2f", 0, 0.5, 0], ["Nb", "8r", 0.2423, 0.2423, 0.2488], ["Mo", "1b", 0, 0, 0.5], ["Sn", "1d", 0.5, 0.5, 0.5]], "relaxed_in": "r²SCAN", "starting_structure": "a calculated one from the Alexandria database"}, "values": {"plasma_frequency_eV": 5.1, "rms_fermi_velocity_1e5_m_per_s": 3.92, "resistivity_times_mean_free_path_1e-16_ohm_m2": 8.07, "lowest_plasma_frequency_eV": 5.05, "highest_plasma_frequency_eV": 5.19, "resistivity_times_mean_free_path_along_best_axis_1e-16_ohm_m2": 7.54, "resistivity_times_mean_free_path_along_worst_axis_1e-16_ohm_m2": 8.37}, "ground_state": {"method": "r²SCAN", "program": "dft", "energy_above_hull_meV_per_atom": 34, "magnetic_order": "none"}, "notes_on_the_results": {"notes": ["The plasma frequency is 5.05 eV in the ab plane and 5.19 along c, with a root mean square of 5.10. On their own k-mesh, these sums have 1.17 states per eV and atom at the Fermi level.", "The resistivity times λ is 8.37 × 10⁻¹⁶ Ω m² in the ab plane and 7.54 along c, with a harmonic mean of 8.07."]}, "run_times": {"this_property": ["r²SCAN single point with band energies, 10 runs (16 atoms, 150 k-points): from 9 s (bands at 36 k-points) to 33 s (bands at 600 k-points) on 16 vCPUs, summing to 3.6 min.", "BoltzTraP2, band interpolation and Boltzmann transport, 5 runs (16 atoms, 14 bands): from 3 s (36 irreducible k-points) to 12 s (1,200 irreducible k-points) on 4 vCPUs (Intel Xeon), summing to 28 s.", "Together these used 60 vCPU-minutes."]}}